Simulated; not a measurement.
{"material": "amorphous SiO₂/largely crystalline HfO₂ with an oxide layer of 50% Gd and 50% Y", "family": "dipole layers between amorphous silica and largely crystalline hafnia", "design": {"dopant": "Y", "codopant": "Gd", "share": 50}, "added_cations_1e14_per_cm2": {"Gd": 3.63, "Y": 3.63}, "method": "Learned potentials made this structure. NEP89 quenched the two films, and PET-MAD relaxed them, and then, with every mass set to 25 u, melted the middle of the stack at 5000 K, held it at 3200 K for 4.5 ps, cooled it to 1400 K in 9 ps and then to 100 K, and relaxed it. r²SCAN in VASP at 420 eV (PAW, Γ point, dipole correction) then relaxed it for up to 12 steps, towards 0.12 eV/Å. Atoms tagged 0 stayed where the potentials put them, and those tagged 2 moved as one body. A threshold shift is the vacuum step of a blank, which is the same stack with a layer of HfO₂, less this stack's. The learned potential is poor for open 4f shells, so it melted Y in place of Gd, and only the DFT relaxation tells the two apart. There Gd is trivalent, with its 4f electrons held in the core, so their levels are left out of the gap. Our DFT code has no PAW file of Eu, Gd or Yb with 4f in the core, so VASP calculated these cells. The undoped ones are our DFT code's.", "check_against_measurements": "This method missed its check: for six elements, differences between mean shifts were 0.32 V off, where 0.25 was allowed and predicting no change gives 0.44. That supports a large change's direction, and not its size. The other quantities are unchecked. Measured with Gd alone, in other stacks: about −0.35 V from a cap of unknown dose, though +0.11 V without the gate's silicon overlayer (Caraveo-Frescas et al., Applied Physics Letters, 2012). Measured with Y alone, in other stacks: −0.14 V for 0.1 nm of its oxide, and −0.22 V for 0.7 nm (Zheng et al., IEEE Transactions on Electron Devices, 2022).", "limits": "There is no silicon channel, gate metal or fixed charge, and the layer was put at the interface by hand. The potentials have no explicit long-range electrostatics. PET-MAD's energies favour large dipoles more than r²SCAN's do, so it probably exaggerates differences between layers. The slab's free faces can set its gap. The melt's height is fixed by an assumed volume for each oxide, which the added thickness mostly repeats.", "note": "This is one small glass. Its step scatters from glass to glass by 0.6 to 1.2 V, depending on the layer, so only the mean of many is a prediction. A state's shares are of its weight inside VASP's PAW spheres, and another division would give other shares.", "zero_of_the_shifts": "The blank only adds HfO₂ to HfO₂, which should shift nothing, yet its vacuum step lies 0.26 ± 0.05 V from that of the stack with no layer, for an unknown cause. So the zero of these shifts is unsure by about that much, and those from the blank were mostly more negative than the measured ones.", "threshold_shift_of_all_cells_V": {"mean": -0.5, "standard_error": 0.072, "cells": 128, "mean_from_the_stack_with_no_layer": -0.236}, "r2SCAN": {"vacuum_step_hafnia_less_silica_eV": -0.046, "slab_gap_eV": 3.504, "highest_filled_state_shares": {"O": 0.95, "Si": 0.0, "Hf": 0.05, "Gd": 0.0, "Y": 0.0}, "lowest_empty_state_shares": {"O": 0.29, "Si": 0.12, "Hf": 0.0, "Gd": 0.57, "Y": 0.01}, "threshold_shift_V": -1.953, "largest_force_left_eV_per_angstrom": 0.25, "dopants": {"Gd": {"effective_coordination_number": 4.89, "oxygen_bond_angstrom": 2.253, "share_of_its_oxygens_on_Si": 0.61, "share_of_its_oxygens_on_Hf": 0.39}, "Y": {"effective_coordination_number": 5.68, "oxygen_bond_angstrom": 2.274, "share_of_its_oxygens_on_Si": 0.19, "share_of_its_oxygens_on_Hf": 0.81}}, "Si_O_Si_bridges": 43, "oxygens_on_one_Si": 10, "O_O_bonds": 0}, "HSE06_on_that_structure": {"slab_gap_eV": 4.51}, "structure_from_the_learned_potentials": {"cell_angstrom": [10.5, 10.5, 29.0], "elements": "O O O O Si O O Si O O O Si O O Si O O Si O O O O O O O O O O Si O Si O Si O O Si O Si O O O O Si O Si O O Si O O Si Si Si O O Si O O O O O Si Si O Si Si O Si Si Si O O O O O O O O O O O Hf Hf O Hf Hf O O O O O O O O O O O O O Hf O Hf O Hf O O O Hf O O O O Hf O O O O O Hf O Hf O Hf Hf Hf Hf Hf Hf Hf Hf O O O Hf Hf O O Hf O O O Hf O Hf Gd Y O Gd Y Gd O Y Y O O O O O O O O O Gd O", "tags": "10111101010011110011001101001001100010001001010101010111000000010100100111211111222121211122212122222212121112221111221211211111212212222222111211111111111111111111", "positions_angstrom": [[1.133, 1.728, 9.904], [8.316, 8.392, 5.316], [4.793, 3.804, 11.648], [2.025, 8.211, 11.247], [2.666, 8.739, 9.831], [8.51, 4.909, 12.451], [6.318, 6.711, 5.138], [4.183, 2.3, 11.513], [1.421, 1.264, 5.392], [6.411, 0.637, 10.164], [6.534, 1.057, 5.816], [5.37, 5.598, 5.829], [4.025, 9.671, 10.102], [4.302, 5.235, 9.553], [8.517, 8.897, 11.434], [10.116, 2.86, 12.689], [9.181, 1.003, 5.458], [1.27, 0.757, 8.688], [7.651, 10.114, 12.15], [7.688, 2.233, 12.146], [0.269, 9.429, 5.592], [5.67, 9.144, 5.624], [8.044, 7.43, 11.966], [3.166, 7.492, 8.894], [2.613, 5.385, 7.432], [6.685, 5.421, 10.671], [7.86, 4.992, 7.994], [8.038, 2.604, 7.174], [5.104, 5.252, 10.95], [3.978, 0.631, 5.592], [2.709, 4.539, 6.048], [9.127, 6.131, 10.02], [4.515, 6.742, 13.537], [3.137, 3.019, 6.345], [5.168, 0.045, 7.89], [8.206, 8.943, 8.216], [1.488, 9.689, 9.219], [0.126, 0.5, 5.975], [1.202, 4.577, 5.456], [2.591, 0.856, 7.762], [2.895, 2.153, 12.428], [9.595, 8.329, 7.638], [6.825, 8.054, 5.899], [4.718, 6.473, 11.93], [2.78, 1.459, 6.261], [4.179, 1.778, 9.97], [8.992, 4.563, 5.654], [8.083, 5.951, 11.253], [10.44, 6.802, 5.664], [5.255, 1.228, 12.346], [10.389, 5.257, 6.137], [0.957, 8.501, 12.478], [3.793, 6.082, 8.273], [10.072, 9.184, 11.815], [9.323, 3.606, 9.701], [6.75, 0.914, 11.746], [3.939, 5.173, 5.16], [8.042, 10.459, 7.651], [7.034, 8.044, 7.528], [0.086, 0.824, 7.587], [4.993, 6.322, 7.23], [9.786, 8.22, 6.022], [7.77, 4.099, 6.644], [8.267, 8.999, 9.833], [9.235, 4.966, 8.863], [4.908, 0.39, 9.453], [6.305, 4.276, 5.986], [5.329, 0.082, 6.267], [8.633, 3.33, 13.106], [7.97, 1.132, 6.539], [10.423, 5.112, 7.771], [4.266, 8.327, 13.934], [4.083, 1.554, 18.094], [9.693, 3.536, 20.288], [5.638, 7.021, 23.808], [1.144, 3.324, 18.533], [4.625, 3.46, 20.276], [7.092, 8.627, 17.574], [4.267, 0.096, 20.184], [4.16, 7.051, 16.411], [8.401, 1.769, 22.046], [1.681, 8.766, 23.435], [4.267, 0.018, 22.335], [9.36, 1.823, 17.95], [9.514, 3.519, 22.335], [5.893, 5.08, 19.762], [5.679, 5.264, 21.852], [9.981, 7.041, 20.183], [4.698, 5.352, 18.215], [4.531, 7.011, 20.213], [8.08, 7.015, 23.861], [2.828, 0.017, 23.859], [3.152, 5.268, 22.047], [2.195, 8.459, 19.131], [0.387, 7.019, 23.807], [3.146, 9.669, 16.371], [5.638, 3.517, 23.81], [0.43, 8.765, 21.85], [2.829, 3.517, 23.862], [1.68, 5.267, 23.434], [8.079, 0.016, 23.859], [6.933, 8.766, 23.436], [0.727, 4.484, 15.254], [1.681, 1.765, 23.435], [5.766, 6.203, 14.424], [0.429, 5.268, 21.848], [6.802, 10.423, 19.799], [0.34, 8.914, 19.7], [9.697, 8.687, 18.107], [3.151, 1.768, 22.046], [8.403, 8.766, 22.046], [8.4, 5.268, 22.045], [3.356, 6.948, 18.391], [6.933, 3.466, 19.201], [7.095, 5.507, 17.066], [1.719, 6.689, 16.911], [8.079, 3.518, 23.862], [5.679, 1.759, 21.853], [8.486, 7.002, 17.671], [0.428, 1.758, 21.85], [1.546, 4.699, 17.091], [4.643, 8.743, 18.293], [6.931, 1.765, 23.437], [6.022, 8.528, 19.742], [3.158, 10.237, 18.447], [0.219, 5.192, 19.738], [0.127, 1.894, 19.472], [4.883, 1.82, 16.265], [4.266, 3.518, 22.339], [5.6, 1.729, 19.593], [2.829, 7.017, 23.86], [5.679, 8.765, 21.852], [2.042, 5.591, 19.13], [9.517, 0.018, 22.333], [6.932, 5.267, 23.437], [3.151, 8.767, 22.045], [0.388, 3.519, 23.804], [4.266, 7.019, 22.336], [5.639, 0.018, 23.808], [0.388, 0.017, 23.807], [3.303, 4.259, 16.216], [5.26, 5.286, 16.219], [7.131, 6.829, 19.543], [9.517, 7.018, 22.333], [9.803, 1.968, 10.797], [8.247, 10.454, 18.225], [3.254, 1.896, 15.048], [2.283, 7.83, 15.205], [2.483, 3.753, 14.162], [9.631, 5.807, 14.44], [8.447, 3.646, 14.646], [7.884, 3.35, 17.176], [5.394, 8.815, 16.136], [1.685, 9.499, 13.537], [3.158, 5.93, 13.953], [0.565, 7.204, 13.382], [9.614, 0.034, 20.169], [5.408, 0.264, 15.144], [6.597, 1.434, 17.567], [5.939, 3.414, 15.855], [9.796, 5.317, 17.915], [8.942, 7.157, 15.785], [3.56, 0.188, 13.812], [1.365, 0.326, 19.051]]}, "structure_after_r2SCAN": {"cell_angstrom": [10.5, 10.5, 29.0], "elements": "O O O O Si O O Si O O O Si O O Si O O Si O O O O O O O O O O Si O Si O Si O O Si O Si O O O O Si O Si O O Si O O Si Si Si O O Si O O O O O Si Si O Si Si O Si Si Si O O O O O O O O O O O Hf Hf O Hf Hf O O O O O O O O O O O O O Hf O Hf O Hf O O O Hf O O O O Hf O O O O O Hf O Hf O Hf Hf Hf Hf Hf Hf Hf Hf O O O Hf Hf O O Hf O O O Hf O Hf Gd Y O Gd Y Gd O Y Y O O O O O O O O O Gd O", "tags": "10111101010011110011001101001001100010001001010101010111000000010100100111211111222121211122212122222212121112221111221211211111212212222222111211111111111111111111", "positions_angstrom": [[1.101, 1.732, 9.889], [8.316, 8.392, 5.316], [4.753, 3.782, 11.597], [1.877, 8.15, 11.145], [2.612, 8.715, 9.799], [8.475, 4.878, 12.436], [6.318, 6.711, 5.138], [4.097, 2.306, 11.428], [1.421, 1.264, 5.392], [6.357, 0.625, 10.152], [6.534, 1.057, 5.816], [5.37, 5.598, 5.829], [3.956, 9.671, 10.09], [4.308, 5.162, 9.482], [8.34, 8.87, 11.404], [10.008, 2.783, 12.665], [9.181, 1.003, 5.458], [1.27, 0.757, 8.688], [7.472, 10.054, 12.154], [7.579, 2.198, 12.149], [0.269, 9.429, 5.592], [5.67, 9.144, 5.624], [7.925, 7.394, 11.937], [3.169, 7.48, 8.883], [2.613, 5.385, 7.432], [6.686, 5.332, 10.628], [7.86, 4.992, 7.994], [8.038, 2.604, 7.174], [5.098, 5.205, 10.884], [3.978, 0.631, 5.592], [2.709, 4.539, 6.048], [9.114, 6.121, 10.023], [4.337, 6.704, 13.35], [3.137, 3.019, 6.345], [5.168, 0.045, 7.89], [8.206, 8.943, 8.216], [1.464, 9.682, 9.166], [0.126, 0.5, 5.975], [1.202, 4.577, 5.456], [2.591, 0.856, 7.762], [2.741, 2.158, 12.221], [9.595, 8.329, 7.638], [6.825, 8.054, 5.899], [4.696, 6.481, 11.772], [2.78, 1.459, 6.261], [4.142, 1.785, 9.881], [8.992, 4.563, 5.654], [8.05, 5.915, 11.242], [10.44, 6.802, 5.664], [5.121, 1.221, 12.276], [10.389, 5.257, 6.137], [0.742, 8.476, 12.308], [3.793, 6.082, 8.273], [9.907, 9.208, 11.636], [9.316, 3.594, 9.684], [6.634, 0.898, 11.748], [3.939, 5.173, 5.16], [8.042, 10.459, 7.651], [7.034, 8.044, 7.528], [0.086, 0.824, 7.587], [4.993, 6.322, 7.23], [9.786, 8.22, 6.022], [7.77, 4.099, 6.644], [8.098, 8.967, 9.807], [9.235, 4.966, 8.863], [4.865, 0.378, 9.441], [6.305, 4.276, 5.986], [5.329, 0.082, 6.267], [8.538, 3.298, 13.096], [7.97, 1.132, 6.539], [10.423, 5.112, 7.771], [4.047, 8.286, 13.695], [3.769, 1.529, 17.758], [9.264, 3.506, 19.936], [5.191, 7.0, 23.444], [0.799, 3.338, 18.334], [4.197, 3.448, 19.927], [6.697, 8.613, 17.478], [3.848, 0.046, 19.832], [3.808, 7.027, 16.182], [7.954, 1.749, 21.682], [1.234, 8.746, 23.07], [3.82, -0.003, 21.971], [9.053, 1.811, 17.672], [9.067, 3.499, 21.971], [5.501, 5.082, 19.417], [5.232, 5.244, 21.488], [9.513, 7.012, 19.747], [4.183, 5.285, 17.965], [4.089, 7.037, 19.865], [7.633, 6.995, 23.496], [2.381, -0.004, 23.495], [2.705, 5.247, 21.683], [1.783, 8.482, 18.704], [-0.06, 6.999, 23.442], [2.838, 9.7, 15.981], [5.191, 3.496, 23.446], [-0.017, 8.745, 21.485], [2.382, 3.496, 23.498], [1.233, 5.246, 23.07], [7.632, -0.004, 23.495], [6.486, 8.746, 23.072], [0.492, 4.337, 15.084], [1.234, 1.744, 23.071], [5.546, 6.238, 14.337], [-0.018, 5.247, 21.484], [6.399, 10.458, 19.524], [-0.034, 8.926, 19.354], [9.32, 8.718, 17.788], [2.704, 1.748, 21.682], [7.956, 8.746, 21.681], [7.953, 5.248, 21.68], [2.969, 6.965, 18.123], [6.534, 3.43, 19.003], [6.609, 5.504, 17.12], [1.301, 6.588, 16.535], [7.632, 3.498, 23.498], [5.232, 1.738, 21.488], [8.094, 7.002, 17.641], [-0.019, 1.738, 21.486], [1.345, 4.607, 16.856], [4.238, 8.767, 17.948], [6.484, 1.745, 23.072], [5.589, 8.593, 19.422], [2.793, 10.253, 18.079], [-0.196, 5.146, 19.395], [-0.224, 1.867, 19.212], [4.721, 1.787, 16.006], [3.819, 3.498, 21.975], [5.221, 1.751, 19.309], [2.382, 6.996, 23.496], [5.232, 8.744, 21.488], [1.601, 5.654, 18.814], [9.07, -0.002, 21.969], [6.484, 5.246, 23.073], [2.704, 8.747, 21.681], [-0.059, 3.498, 23.44], [3.819, 6.998, 21.972], [5.192, -0.002, 23.444], [-0.06, -0.003, 23.442], [3.046, 4.218, 15.939], [4.91, 5.242, 16.041], [6.694, 6.873, 19.382], [9.07, 6.997, 21.969], [9.708, 1.878, 10.758], [7.875, 10.484, 17.95], [3.079, 1.907, 14.825], [2.025, 7.809, 14.934], [2.209, 3.695, 13.907], [9.414, 5.834, 14.52], [8.263, 3.623, 14.615], [7.625, 3.415, 17.011], [5.174, 8.711, 15.865], [1.413, 9.52, 13.333], [2.986, 5.844, 13.658], [0.3, 7.201, 13.22], [9.232, 0.023, 19.831], [5.24, 0.191, 14.948], [6.309, 1.478, 17.328], [5.689, 3.445, 15.624], [9.322, 5.237, 17.597], [8.34, 7.135, 15.696], [3.315, 0.133, 13.659], [1.01, 0.324, 18.755]]}, "run_times": ["melt and quench of 2 cells with the learned potential PET-MAD, 64 runs (164 atoms): 1,919 to 4,267 s each on 4 vCPUs (AMD EPYC, Intel Xeon).", "r²SCAN relaxation in VASP, 128 runs (164 atoms): 941 to 3,904 s each on 16 vCPUs (AMD EPYC, Intel Xeon).", "HSE06 single point in VASP, 4 runs (164 atoms): 1,253 to 2,311 s each on 16 vCPUs (AMD EPYC, Intel Xeon)."]}